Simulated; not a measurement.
{"formula": "TlSrMoF6", "space_group": "P-31c", "property": "band gap", "method": {"name": "HSE06, without phonons or spin–orbit coupling", "program": "dft", "known_error": "In our one test on a magnet of a 4d or 5d metal HSE06's gap was about 2 eV wider than the measured one, and in 44 magnetic insulators of 3d metals it missed by 0.7 eV on average."}, "notes": ["The least direct gap is taken within one spin.", "Spin–orbit coupling, which is left out, may narrow this gap.", "In our tests on 202 insulators with thallium, it took 0.15 eV off the gap in the median, and up to 1.0.", "HSE06's band edges were sought on its k-mesh, at points where the ground state's bands lie at or near their edges, and where its own levels pointed to a narrower gap. So a place that symmetry doesn't fix is usually taken from those bands, and is only rough.", "Excitations within a partly filled d shell can absorb light far below this gap.", "An atomic sphere holds only a third to three quarters of a 4d or 5d ion's spin.", "Coordinates of k are in the reciprocal axes of the conventional cell.", "The remaining notes are on the crystal's structure and ground state.", "The gap in r²SCAN+U may be too narrow, but a U on Mo or W can also open a gap in a crystal that is really a metal.", "r²SCAN+U can choose the wrong magnetic order, or give one to a crystal that really has none."], "caution": "The crystal's structure or ground state is in some doubt; see the notes after the results.", "structure": {"cell": {"a": 6.209, "c": 10.471}, "sites": [["Tl", "2b", 0, 0, 0], ["Sr", "2c", "1/3", "2/3", 0.25], ["Mo", "2d", "2/3", "1/3", 0.25], ["F", "12i", 0.0422, 0.3916, 0.6453]], "relaxed_in": "r²SCAN+U (U = 2.7 eV on Mo)", "starting_structure": "a calculated one from the Alexandria database"}, "values": {"band_gap_eV": 3.99, "gap_type": "indirect", "valence_top_at": "near k = (0.65, −0.33, 0.27)", "conduction_bottom_at": "Γ", "least_direct_gap_eV": 4.09, "least_direct_gap_at": "M", "band_gap_with_spin_orbit_eV": null, "sizes_of_the_largest_moments_within_atomic_spheres_μB": {"Mo": 1.76}}, "ground_state": {"method": "r²SCAN+U", "program": "dft", "energy_above_hull_meV_per_atom": 66, "band_gap_eV": 3.91, "band_gap_with_spin_orbit_eV": 3.67, "magnetic_order": "ferromagnetic", "kind_of_order_is_decided_in_this_method": false}, "notes_on_the_results": {"notes": ["Both edges belong to the majority spin.", "HSE06 with spin–orbit coupling isn't set up here for magnets. The change that the coupling makes in r²SCAN+U would leave a gap of 3.76 eV, but what it does to this partly filled shell there needn't hold in HSE06.", "The remaining notes are on the crystal's structure and ground state.", "The magnetic order is undecided, since the lowest states are too close to rank with confidence.", "The gap depends on the order: in r²SCAN+U and on the same k-points, another state, with opposed spins and no net moment, has a gap that is 0.16 eV wider."]}, "run_times": {"this_property": ["HSE06 single point with band energies (18 atoms, 18 k-points, bands at 3 k-points, spin-polarised): 76 s on 16 vCPUs (Intel Xeon).", "PBEsol+U single point (18 atoms, 12 k-points, spin-polarised): 10 s on 4 vCPUs (Intel Xeon).", "HSE06 single point (18 atoms, 18 k-points, spin-polarised): 21 s on 16 vCPUs (Intel Xeon).", "Together these used 27 vCPU-minutes."]}}